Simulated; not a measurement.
{"material": "amorphous La₂Si₂O₇", "defect": "N in place of O", "method": "These results are calculated by density functional theory, in the hybrid HSE06 unless a key names another functional. The film is modelled by 6 periodic cells, with no surface, which were chosen from 8 for a low energy, a wide gap and few dangling bonds. First the learned potential PET-MAD-S 1.6 quenched them from the melt at about 70 K/ps, with springs to keep hot anions from pairing. r²SCAN then aged each by keeping whichever of over 100 local disturbances lowered it, and r²SCAN+rVV10 relaxed it to zero stress. Plain r²SCAN then relaxed its atoms once more. Each site is a random O atom of a cell. The film only relaxes about the defect, and isn't melted or annealed with it, so an impurity that was there during growth may be bonded otherwise. Our plane-wave PAW DFT code relaxed each charge at fixed volume and spin, first in r²SCAN (500 eV) from distorted starts and from the neighbouring charges' structures, and then in HSE06 (450 eV) from the best of those, at Γ. Spin–orbit coupling and zero-point motion are left out. Charged cells have Kumagai and Oba's correction, and vertical levels that of Gake et al., both in our own code, with the film's dielectric constants from perturbation theory in r²SCAN, at Γ in one to three of its cells.", "known_error": "In our tests, mostly on vacancies, H and main-group guests in oxides and nitrides, a site's thermodynamic level in HSE06 moved by 0.05 eV in VASP at the same structures (root mean square), by 0.2 in a cell four times as large, and by 0.2 with 60% more starts, which moved a mean of six sites by 0.1. Most hardly moved, and a few by 1 eV or more. Those starts moved HSE06's vertical levels by 0.4 eV, and formation energies in both HSE06 and r²SCAN by 0.2, apart from two sites in Si₃N₄. Where we compared them, HSE06's gaps of such cells lay from about 1.5 eV under measured ones (SiO₂ and AlN) to about 1 over (Nb₂O₅), so whether a level near an edge is in a real film's gap isn't settled.", "check_against_measurements": "In HSE06, eleven vertical levels in amorphous oxides were 0.9 eV from measured absorption, photoemission and detrapping energies (root mean square), which misses our bar of 0.6, though an absorption also has the attraction that these leave out. The error in a change was 1.2 eV, against 2.1 for predicting none. HSE06's thermodynamic levels in two silicate glasses failed against redox potentials in melts: under 80% of pairs were in order, and changes were worse than predicting none. A melt compensates each charge and these cells don't, and the errors follow the defect's charge, by about 1 eV for each unit.", "definitions": "A level is the Fermi level at which two relaxed charges are equal in energy, whatever barrier lies between them. A vertical level keeps the atoms of its first charge, and has no attraction between electron and hole. Each method's edges are its own highest filled and lowest empty levels of the same cell with nothing added. They can be tail states, and they and the film's own traps can lie on the miscoordinated atoms that a fast quench leaves. U is the level at which a charge gains an electron less that at which it loses one. It is given only at sites where every carrier is on or beside the defect, so its mean needn't be the difference of the mean levels. A carrier counts as spread if under about half of it lies in a sphere of 15 atoms' volume. So small a cell can't hold a shallow, hydrogen-like state. A state with no unpaired electron is spin-restricted. Each method has its own state of each charge, which is the lowest that it found, except that one with a spread carrier has to be 0.7 eV lower to count, and one with a carrier trapped elsewhere 0.5 eV. Charges that weren't tried can be lower, as the film itself can trap further carriers. A bond is any contact within 0.45 Å of the covalent radii's sum that no third atom bridges at over 80°. Formation energies have the Fermi level at the method's own valence edge, and exchange atoms with N₂ molecules and O₂ molecules. They leave out what the glass itself gained, where undoing the defect shows a gain. An atom's spin or share is that in its Voronoi cell.", "charges_tried": ["+1", "0", "−1"], "site": "2 of 6", "place_angstrom": [1.11, 5.15, 5.8], "bonds_of_the_O_that_was_there_in_r2scan": "Si at 1.64, La at 2.58, La at 2.61, La at 2.69 Å", "the_host_cells_atoms_by_number_of_bonds_in_r2scan": {"La": {"6": 3, "7": 6, "8": 11}, "O": {"2": 3, "3": 46, "4": 21}, "Si": {"4": 20}}, "structure_before_relaxing_made_from_the_r2scan_host": {"lattice_angstrom": [[11.827, -0.189, -0.436], [-0.199, 11.083, 0.387], [-0.418, 0.364, 11.994]], "positions_angstrom": {"La1": [1.03, 6.84, 3.81], "La2": [10.43, 5.67, 6.01], "La3": [8.43, 5.66, 9.57], "La4": [3.99, 1.27, 1.88], "La5": [2.91, 9.39, 6.31], "La6": [5.82, 4.3, 0.14], "La7": [7.05, 10.59, 5.03], "La8": [8.84, 6.11, 2.24], "La9": [1.8, 6.75, 9.69], "La10": [2.69, 10.22, 9.88], "La11": [7.77, 9.98, 1.3], "La12": [11.55, 1.12, 1.29], "La13": [2.99, 3.25, 8.86], "La14": [9.23, 2.0, 6.92], "La15": [5.1, 6.84, 8.0], "La16": [2.03, 3.06, 4.61], "La17": [10.99, 10.38, 5.57], "La18": [5.8, 3.87, 4.61], "La19": [10.89, 8.59, 11.68], "La20": [8.29, 9.49, 8.28], "O21": [2.77, 7.09, 5.68], "O22": [8.95, 10.99, 6.29], "O23": [4.07, 0.0, 7.26], "O24": [2.17, 2.31, 6.85], "O25": [2.13, 4.99, 2.81], "O26": [11.23, 2.18, 9.66], "O27": [1.05, 8.43, 1.99], "O28": [6.11, 4.75, 8.75], "O29": [0.45, 8.97, 9.79], "O30": [10.27, 4.05, 8.0], "O31": [6.45, 2.63, 1.75], "O32": [5.21, 0.39, 9.42], "O33": [1.73, 1.18, 9.04], "O34": [5.89, 10.26, 2.7], "O35": [4.79, 6.58, 1.01], "O36": [1.58, 9.41, 4.34], "O37": [9.56, 0.3, 8.83], "O38": [3.09, 4.09, 12.76], "O39": [-0.1, 6.92, 8.24], "O40": [9.83, 8.36, 1.66], "O41": [7.16, 8.4, 6.33], "O42": [2.78, 8.4, 11.36], "O43": [4.95, 7.71, 3.37], "O44": [5.21, 2.36, 7.78], "O45": [7.23, 3.42, 6.64], "O46": [10.95, 10.37, 3.06], "O47": [11.35, 2.41, 3.29], "O48": [6.78, 0.2, 7.2], "O49": [1.0, 4.36, 9.55], "O50": [6.89, 7.72, 9.32], "O51": [4.47, 0.16, -0.29], "O52": [9.88, 7.75, 9.54], "O53": [4.22, 6.35, 10.51], "O54": [8.41, 6.4, 4.69], "O55": [9.17, 1.73, 11.07], "O56": [7.08, 7.73, 1.85], "O57": [10.85, 7.92, 4.13], "O58": [8.65, 9.45, 3.68], "O59": [6.31, 5.38, 2.65], "O60": [6.08, 6.04, 5.99], "O61": [8.91, 3.49, 2.67], "O62": [4.16, 2.32, 3.9], "O63": [11.52, 1.29, 6.61], "O64": [6.67, 1.3, 11.32], "O65": [3.29, 8.36, 8.47], "O66": [7.57, 3.89, 11.29], "O67": [4.69, 9.82, 4.89], "O68": [1.9, 2.44, 2.27], "O69": [10.53, 5.81, 0.51], "O70": [3.0, 5.49, 7.84], "O71": [7.98, 9.22, 11.2], "O72": [10.54, 4.64, 10.42], "O73": [7.57, 2.56, 9.08], "O74": [4.69, 2.82, 10.55], "O75": [8.45, 6.34, 7.27], "O76": [5.42, 8.64, 11.3], "O77": [10.81, 5.09, 3.42], "O78": [3.41, 9.66, 2.52], "O79": [0.43, 6.75, 11.61], "O80": [10.78, 11.03, 11.55], "O81": [7.37, 1.86, 4.06], "O82": [1.22, 10.73, 7.26], "O83": [10.42, 8.93, 7.3], "O84": [7.2, 6.57, 11.58], "O85": [9.87, 3.5, 5.2], "O86": [1.48, 11.13, 2.13], "O87": [0.69, 4.02, 0.8], "O88": [3.65, 4.54, 5.53], "O89": [8.69, 1.0, 1.83], "Si90": [10.1, 8.98, 3.14], "Si91": [1.76, 9.68, 2.75], "Si92": [4.15, 7.63, 11.54], "Si93": [7.51, 6.82, 5.98], "Si94": [6.5, 3.36, 8.05], "Si95": [2.63, 5.58, 6.24], "Si96": [6.91, 8.04, 10.94], "Si97": [-0.56, 5.61, 12.13], "Si98": [1.21, 1.16, 7.49], "Si99": [10.27, 0.93, 10.11], "Si100": [11.28, 3.74, 9.22], "Si101": [10.29, 3.56, 3.65], "Si102": [7.83, 2.18, 2.52], "Si103": [4.75, 9.32, 3.36], "Si104": [7.74, 2.42, 10.74], "Si105": [2.14, 3.92, 1.61], "Si106": [5.8, 6.87, 2.28], "Si107": [11.1, 8.06, 8.48], "Si108": [5.38, 0.68, 7.8], "Si109": [5.1, 1.28, 10.8], "N110": [1.11, 5.15, 5.8]}}, "gap_in_hse06_ev": 5.89, "gap_in_r2scan_ev": 4.62, "levels": [{"charges": "+1/0", "above_valence_edge_in_hse06_ev": 1.92, "below_conduction_edge_in_hse06_ev": 3.98, "above_valence_edge_in_r2scan_ev": 1.17}, {"charges": "0/−1", "above_valence_edge_in_hse06_ev": 1.97, "below_conduction_edge_in_hse06_ev": 3.92, "above_valence_edge_in_r2scan_ev": 1.29}], "vertical_levels": [{"from_charge": "0", "to_charge": "+1", "above_valence_edge_in_hse06_ev": 0.03, "below_conduction_edge_in_hse06_ev": 5.86}, {"from_charge": "0", "to_charge": "−1", "above_valence_edge_in_hse06_ev": 3.62, "below_conduction_edge_in_hse06_ev": 2.27}, {"from_charge": "−1", "to_charge": "0", "above_valence_edge_in_hse06_ev": 0.71, "below_conduction_edge_in_hse06_ev": 5.18}], "u_by_charge_in_hse06_ev": {"0": 0.06}, "states_in_hse06": [{"charge": "+1", "unpaired_electrons": 0, "carriers": "on or beside the defect", "lowest_of_the_charges_tried_at_fermi_levels": "below 1.92 eV", "formation_energy_in_hse06_ev": 3.58, "formation_energy_in_r2scan_ev": 4.25, "correction_included_in_hse06_ev": 0.12, "bonds_of_the_added_N": "O at 1.47, Si at 1.69, La at 2.47 Å", "new_bonds_between_anions": ["O21–N110 at 1.47 Å"], "other_minima": [{"uncorrected_energy_over_this_in_hse06_ev": 0.59, "unpaired_electrons": 2}], "unpaired_electrons_tried_in_either_method": [0, 2], "starts": {"HSE06": 2, "r²SCAN": 15}, "largest_force_ev_per_angstrom": 0.045, "relaxed_positions_of_atoms_that_moved_over_0.15_angstrom": {"La1": [1.01, 6.77, 3.36], "La2": [10.66, 6.13, 5.71], "La3": [8.93, 5.91, 9.48], "La4": [4.08, 1.31, 1.65], "La5": [2.47, 9.36, 6.27], "La6": [6.04, 4.32, 0.19], "La7": [6.94, 10.59, 5.21], "La8": [8.89, 6.29, 2.39], "La9": [1.58, 6.7, 9.64], "La10": [2.62, 10.07, 9.82], "La11": [7.5, 10.04, 1.32], "La13": [3.13, 3.32, 9.33], "La14": [9.28, 2.37, 7.11], "La15": [5.02, 6.7, 8.1], "La16": [2.06, 2.9, 4.3], "La17": [10.73, 11.01, 5.44], "La19": [10.57, 8.71, 11.69], "La20": [8.24, 9.73, 8.32], "O21": [1.32, 6.93, 5.67], "O22": [8.77, 11.39, 6.47], "O23": [3.86, -0.3, 7.37], "O24": [1.87, 3.18, 6.95], "O25": [2.58, 4.92, 3.02], "O26": [11.65, 1.95, 10.06], "O27": [1.01, 8.73, 1.67], "O28": [5.54, 4.43, 8.72], "O29": [0.5, 9.14, 9.68], "O30": [10.27, 3.96, 8.89], "O31": [6.58, 2.6, 1.64], "O32": [5.05, 0.22, 9.54], "O33": [2.0, 1.3, 8.67], "O34": [5.9, 10.13, 3.09], "O36": [1.6, 9.14, 4.14], "O37": [9.69, 0.45, 8.85], "O38": [3.38, 4.06, 12.84], "O39": [-0.29, 7.09, 8.25], "O40": [9.56, 8.67, 1.63], "O41": [7.4, 8.44, 6.4], "O42": [2.72, 8.21, 11.26], "O43": [4.76, 7.62, 3.33], "O44": [5.0, 2.11, 7.84], "O45": [6.94, 3.33, 6.55], "O47": [11.25, 2.27, 3.51], "O48": [6.51, -0.05, 7.27], "O49": [1.1, 4.33, 10.01], "O50": [6.99, 7.59, 9.26], "O51": [5.32, -0.24, 0.15], "O52": [9.81, 8.27, 9.31], "O53": [4.11, 6.11, 10.51], "O55": [9.3, 2.01, 10.91], "O57": [10.69, 7.72, 3.71], "O58": [8.83, 9.7, 4.0], "O60": [6.13, 6.13, 6.14], "O62": [4.11, 2.26, 3.68], "O63": [11.49, 1.56, 6.82], "O64": [6.92, 1.31, 11.09], "O65": [3.03, 8.21, 8.34], "O66": [7.59, 4.02, 11.02], "O67": [4.4, 9.54, 5.08], "O68": [1.58, 2.88, 1.88], "O69": [11.03, 6.09, 0.98], "O70": [2.94, 5.34, 8.01], "O71": [7.81, 9.34, 11.1], "O72": [10.98, 4.1, 11.46], "O73": [7.47, 2.56, 8.91], "O74": [4.54, 2.45, 10.98], "O75": [8.62, 6.22, 7.22], "O76": [5.36, 8.39, 11.12], "O79": [-0.56, 6.68, 10.97], "O80": [10.54, 11.03, 11.75], "O82": [1.37, 11.77, 6.37], "O83": [10.72, 9.28, 7.03], "O84": [7.51, 6.69, 11.63], "O85": [9.89, 3.72, 5.33], "O86": [1.57, 11.37, 2.35], "O87": [1.62, 5.36, 0.7], "O88": [3.69, 4.35, 5.64], "Si92": [4.09, 7.43, 11.47], "Si94": [6.24, 3.21, 7.97], "Si95": [2.45, 4.73, 6.59], "Si97": [-0.39, 5.8, 12.31], "Si98": [1.25, 1.65, 7.28], "Si100": [11.45, 3.57, 9.93], "Si103": [4.61, 9.24, 3.51], "Si104": [7.83, 2.54, 10.53], "Si105": [2.45, 4.22, 1.57], "Si107": [11.12, 8.39, 8.31], "Si108": [5.15, 0.46, 7.89], "Si109": [5.32, 1.04, 10.93], "N110": [1.13, 5.48, 5.84]}}, {"charge": "0", "unpaired_electrons": 1, "carriers": "on or beside the defect", "lowest_of_the_charges_tried_at_fermi_levels": "above 1.92 eV and below 1.97 eV", "formation_energy_in_hse06_ev": 5.5, "formation_energy_in_r2scan_ev": 5.42, "bonds_of_the_added_N": "Si at 1.72, La at 2.62, La at 2.65, La at 2.67 Å", "atoms_with_most_spin": [{"atom": "N110", "spin": 0.83}], "unpaired_electrons_tried_in_either_method": [1], "starts": {"HSE06": 1, "r²SCAN": 16}, "largest_force_ev_per_angstrom": 0.016, "relaxed_positions_of_atoms_that_moved_over_0.15_angstrom": {"O82": [1.23, 10.78, 7.12]}}, {"charge": "−1", "unpaired_electrons": 0, "lowest_of_the_charges_tried_at_fermi_levels": "above 1.97 eV", "formation_energy_in_hse06_ev": 7.47, "formation_energy_in_r2scan_ev": 6.71, "correction_included_in_hse06_ev": 0.11, "bonds_of_the_added_N": "Si at 1.68, La at 2.41, La at 2.58, La at 2.62 Å", "unpaired_electrons_tried_in_either_method": [0], "starts": {"HSE06": 1, "r²SCAN": 8}, "largest_force_ev_per_angstrom": 0.022, "relaxed_positions_of_atoms_that_moved_over_0.15_angstrom": {"La1": [0.89, 6.7, 3.54], "La2": [10.63, 5.61, 5.99], "La8": [8.93, 6.17, 2.38], "La12": [11.7, 1.05, 1.38], "La16": [2.07, 3.26, 4.6], "La17": [10.85, 10.45, 5.57], "O21": [3.5, 7.13, 6.09], "O25": [2.29, 5.01, 2.71], "O27": [1.02, 8.56, 1.81], "O36": [1.71, 8.97, 4.26], "O40": [9.77, 8.6, 1.52], "O46": [11.07, 10.33, 3.14], "O48": [6.68, 0.09, 7.25], "O57": [10.73, 7.74, 3.8], "O60": [6.24, 5.99, 6.02], "O69": [10.74, 5.88, 0.72], "O78": [3.48, 9.51, 2.4], "O82": [1.16, 10.79, 7.04], "O86": [1.64, 11.13, 2.52], "O87": [0.84, 4.1, 0.72], "O88": [3.76, 4.54, 5.64], "Si91": [1.86, 9.56, 2.76], "Si95": [2.77, 5.69, 6.26], "N110": [1.23, 5.53, 5.62]}}]}